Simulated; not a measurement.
{"material": "amorphous Cu₅₆B₂₂P₂₂", "nominal_atomic_percent": {"B": 22.0, "Cu": 56.0, "P": 22.0}, "how_its_cells_were_made": "The learned potential PET-MAD-S 1.6 cooled 6 melts of about 100 atoms (starting temperature 1900 to 2200 K) at 53 to 61 K/ps, with its pressure corrected to DFT's, to 45% of their starting temperature, and then to 300 K in a few ps. VASP, in r²SCAN at one k-point, without spin, then relaxed each glass's atoms and volume at 0 K. So fast a quench leaves more disorder than a real glass has, and the composition may really crystallise or unmix.", "cell": "Number 2 of 5. One cell's values scatter about the glass's.", "atoms_in_the_cell": {"B": 22, "Cu": 56, "P": 22}, "structure": {"method": "A learned potential's quench, relaxed in r²SCAN by VASP.", "cubic_cell_side_angstrom": 10.779, "positions_angstrom": {"B": [[2.32, 5.06, 5.31], [4.99, 2.89, 5.96], [3.01, 7.84, 8.96], [9.37, 6.83, 1.23], [6.24, 0.43, 1.28], [2.1, 3.58, 4.61], [0.25, 7.06, 0.68], [6.53, 0.35, 10.23], [3.02, 5.43, 1.19], [4.26, 2.93, 7.55], [0.34, 8.45, 10.43], [6.88, 8.3, 2.14], [3.03, 6.58, 7.87], [6.23, 9.81, 2.16], [1.53, 5.85, 0.53], [1.49, 8.67, 9.12], [4.21, 1.55, 6.67], [1.86, 4.17, 1.19], [1.72, 2.62, 0.56], [1.0, 1.79, 10.13], [7.81, 7.35, 1.17], [2.61, 6.31, 6.31]], "Cu": [[2.19, 2.56, 6.76], [3.95, 4.85, 6.98], [4.28, 4.22, 4.48], [5.38, 3.72, 2.32], [10.37, 8.38, 8.33], [1.2, 9.23, 3.13], [9.92, 1.61, 3.05], [8.33, 7.15, 3.14], [5.69, 7.1, 0.81], [7.52, 2.83, 3.21], [10.76, 7.02, 2.81], [8.71, 2.34, 5.31], [1.21, 0.66, 1.58], [9.74, 6.31, 6.95], [8.1, 9.98, 8.9], [9.23, 1.11, 7.43], [9.69, 1.09, 9.82], [6.69, 1.4, 6.83], [10.48, 3.2, 6.82], [1.13, 6.99, 4.97], [7.83, 0.3, 2.89], [2.76, 9.09, 0.02], [1.91, 8.13, 7.08], [9.78, 4.12, 3.6], [10.36, 2.65, 0.81], [7.98, 4.01, 7.2], [7.58, 5.5, 0.21], [3.58, 1.87, 4.68], [6.66, 9.49, 6.62], [1.64, 2.74, 2.76], [3.01, 10.61, 6.1], [9.22, 9.52, 6.55], [3.69, 6.61, 4.48], [1.87, 5.2, 3.18], [8.88, 7.71, 10.15], [9.71, 8.97, 4.15], [2.22, 7.37, 1.89], [4.93, 8.16, 3.03], [7.29, 9.37, 0.38], [3.07, 1.09, 10.58], [6.29, 5.62, 5.55], [4.52, 8.25, 7.33], [10.49, 5.04, 1.28], [6.57, 7.13, 9.25], [3.75, 3.49, 0.3], [3.12, 5.58, 9.68], [0.65, 6.47, 9.37], [7.83, 1.76, 0.83], [10.47, 0.41, 5.29], [7.99, 7.41, 5.57], [1.32, 5.06, 7.37], [0.9, 4.08, 9.98], [0.86, 10.27, 7.44], [6.95, 9.13, 4.1], [8.46, 3.48, 9.82], [1.02, 10.51, 9.9]], "P": [[4.73, 10.65, 9.59], [8.54, 3.88, 1.51], [4.73, 8.39, 9.74], [7.51, 1.48, 9.04], [4.71, 3.91, 9.08], [8.03, 0.13, 5.21], [6.68, 3.49, 5.23], [5.58, 7.71, 5.34], [10.06, 4.67, 8.44], [6.67, 4.87, 8.92], [4.75, 1.7, 1.51], [4.48, 5.82, 2.32], [8.18, 7.92, 7.85], [0.74, 1.54, 8.25], [10.1, 10.27, 2.25], [0.37, 2.56, 4.77], [9.75, 9.85, 0.13], [4.86, 10.65, 7.4], [3.28, 9.43, 2.18], [3.21, 0.78, 2.8], [1.21, 9.46, 5.36], [9.72, 6.19, 4.66]]}}, "density": {"method": "The volume that VASP's r²SCAN gave after the learned potential's quench.", "known_error": "Against 31 measured amorphous metals it was 3% high on average, and its root-mean-square error in a change was 9%.", "g_per_cm3": 5.94}, "resistivity": {"method": "Calculated by the Kubo–Greenwood formula, in r²SCAN without spin, by our plane-wave PAW DFT code, at 500 eV on a shifted 3×3×3 mesh. The formula's delta function is broadened to a half-width of 0.1 eV at 1/e of its height. The conductivity is averaged over the axes. The structure is VASP's relaxed one, with no thermal motion, so the temperature enters only by the Fermi function. Spin–orbit coupling, localisation beyond the cell, and a real sample's impurities, voids and surfaces are left out.", "known_error": "It narrowly missed our bar on 93 measured amorphous metals with under 40% of Mn, Fe and Co. It was about 10% low on average, and the root-mean-square error of the logarithm was 26% (32% among films), against 53% for one constant. By a split made afterwards, the 71 that are based on transition metals give 21% against 28%, with 83% of clearly different pairs in the right order, where our bar is 85%. All ten that measure over 300 µΩ cm came out at 0.4 to 0.7 of that. Only one of the 93 held nitrogen, and none was a boride or phosphide of an early transition metal.", "cautions": ["Some of these results are doubtful; see the notes after them."], "at_300_k_microohm_cm": 314.0, "at_other_broadenings_microohm_cm": {"0.05 eV": 454.0, "0.2 eV": 284.0, "0.4 eV": 269.0}, "notes_on_the_results": {"cautions": ["In this cell, the program found no broadening at which the conductivity is level at 300 K.", "Halving or doubling the broadening changes it by over a fifth, so it isn't converged.", "The ten checked alloys that were calculated at over 200 µΩ cm came out at 0.5 to 1.4 of their measured values, and mostly too low."]}}, "density_of_states": {"method": "Our sums over the same levels, in r²SCAN without spin, by our plane-wave PAW DFT code, each broadened by exp(−x²/s²) with s = 0.15 eV, and counting both spins.", "known_error": "It wasn't checked against measurements. A measured Sommerfeld coefficient is larger than the bare one, by the electrons' coupling to vibrations and spins.", "at_the_fermi_level_per_ev_and_atom": 0.24}, "run_times": ["r²SCAN ground state and Kubo–Greenwood sums in our DFT code (100 atoms): 177 s on 16 vCPUs (AMD EPYC)."]}